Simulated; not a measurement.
{"material": "P4₁32 Nb₃Al₂C(110) on I4/m Nb₅Se₄(100)", "family": "joints between two conductors", "design": {"substrate": "Nb5Se4", "film": "Nb3Al2C", "fit": 1}, "method": "One abrupt interface between two stoichiometric slabs in vacuum, at 0 K, with the film strained to the substrate. Indices are on the axes of each space group's standard setting. Each crystal was relaxed beforehand in r²SCAN+rVV10 in VASP. The learned potential PET-MAD ranked its faces and endings, and with D3 chose the arrangement, and but for magnetic metals and some other magnets set the film's thinning and inner displacements and each slab's far face, which DFT holds as they are. r²SCAN+rVV10 in our DFT code (PAW, 480 eV, dipole correction) relaxed up to 6 Å on each side of the interface, and the same atoms of each slab alone, for up to three pairs of endings. The values are those of the pair with the highest work of separation less the cost of its two cuts, which is the potential's less what the bare slabs gain in DFT.", "check_against_measurements": {"summary": "The works were compared with published values for 30 pairs. The 6 pairs of solid elements, whose values rest on estimated surface energies, were 0.27 J/m² off (root mean square), but the 24 of a metal on a carbide, nitride or boride, mostly measured as liquid drops and then raised by 28% (the median by which the solid metals' calculated surface energies exceed their liquids' measured surface tensions), were 1.3 J/m² too high on average, and their differences hardly beat predicting none (1.15 against 1.26 J/m²). The work functions of 41 faces, nearly all of elements, were 0.31 eV off, and 0.11 eV too low on average. Works between other compounds, and the distance, are unchecked. About a fifth of the library was added after this comparison: most of its magnets, ordered alloys and semimetals, every crystal of over 24 atoms, and those with Pr, Nd or a noble gas.", "properties": {"work of separation": {"bar": "missed, with an error in a change of 1.18 J/m², against a bar of 0.45 and 1.44 for predicting no change", "least_change_taken_as_resolved": "1.45 J/m²"}, "contact potential": {"bar": "missed, with an error in a change of 0.41 eV, against a bar of 0.30 and 0.82 for predicting no change", "least_change_taken_as_resolved": "0.45 eV"}}}, "warnings": ["Nothing tests how far the two crystals would react in time, or whether this interface could be grown. Other faces, endings or oxygen contents can give very different values."], "caution": "Some of these results are doubtful; see the notes after them.", "substrate": {"formula": "Nb5Se4", "space_group": "I4/m", "lattice_lengths_A": [9.904, 9.904, 3.444], "face": "(100)", "cells_in_the_ending": 1, "outer_planes_before_relaxing": "Se, Nb at 0.9 Å, Nb at 1.5 Å, Se at 2.2 Å", "on_the_relaxed_bare_face": "each element's outermost atom lies at a depth of 0.0 Å for Se and 1.4 Å for Nb", "bare_work_function_eV": 4.08}, "film": {"formula": "Nb3Al2C", "space_group": "P4_132", "lattice_lengths_A": [7.081, 7.081, 7.081], "face": "(110)", "cells_in_the_ending": 1, "outer_planes_before_relaxing": "Al₂C, Nb₂ at 0.4 Å, Nb at 0.8 Å, Nb₂C₂ at 1.3 Å", "on_the_relaxed_bare_face": "each element's outermost atom lies at a depth of 0.0 Å for Al, 0.0 Å for C and 0.5 Å for Nb", "note": "The lattice lengths are the unstrained crystal's, and the bare levels the strained film's.", "bare_work_function_eV": 4.26}, "fit": "1 cell of Nb₃Al₂C(110) on 2 of Nb₅Se₄(100), with [001] along [001], in 68.2 Å² and 126 atoms; the film is strained by −1.1% and −2.7% in the plane and +1.3% along its normal", "values": {"work_of_separation_J_per_m2": 1.8, "shortest_distance_across_A": 2.12, "contact_potential_eV": 0.19}, "standard_errors": {}, "definitions": {"work_of_separation_J_per_m2": "The energy to part the interface into two relaxed slabs, with the film still strained.", "shortest_distance_across_A": "The shortest distance between an atom of the substrate and one of the film.", "contact_potential_eV": "The film's work function less the substrate's, on the bare faces that join."}, "search": ["the learned potential PET-MAD, with D3's dispersion, relaxed 30 placings of 3 pairs of endings, and has a work of separation of 2.18 J/m² for this one", "Nb₅Se₄ ends, before relaxing and in one cell of its face, in Se, Nb at 0.9 Å, Nb at 1.5 Å, Se at 2.2 Å", "Nb₃Al₂C ends, before relaxing and in one cell of its face, in Al₂C, Nb₂ at 0.4 Å, Nb at 0.8 Å, Nb₂C₂ at 1.3 Å", "Nb₃Al₂C is chiral, and the search may have laid it in either hand"], "other_endings": ["in the same DFT with Nb₃Al₂C ending in Nb₂Al₂, Al₂C at 0.8 Å, Nb₂ at 1.3 Å, Nb at 1.7 Å, which ranks 0.39 J/m² behind: contact potential +0.04 eV and work of separation 1.33 J/m², with a bare work function of 4.11 eV for Nb₃Al₂C and C–Nb nearest across (its joined cell's furthest atom, of Nb, moved 2.23 Å; less sure, for a rearranged joined cell and the start of a reaction or of mixing)", "in the same DFT with Nb₃Al₂C ending in Nb₂Al₂, Nb₂Al₂ at 1.0 Å, Al₂C at 1.8 Å, Nb₂ at 2.2 Å, which ranks 0.43 J/m² behind: contact potential −0.10 eV and work of separation 1.36 J/m², with a bare work function of 3.97 eV for Nb₃Al₂C and Nb–Se nearest across (its joined cell's furthest atom, of Al, moved 2.52 Å; less sure, for a rearranged joined cell)"], "bonding": "shortest distance across 2.12 Å (C–Nb, the film's atom first); contacts within 1.17 times their covalent radii and 0.7 Å of both atoms' shortest: C–Nb 2.9 per nm² at 2.12–2.17 Å, Nb–Se 8.8 per nm² at 2.57–2.96 Å, Al–Se 2.9 per nm² at 2.72–2.73 Å, Al–Nb 1.5 per nm² at 2.74 Å, Nb–Nb 1.5 per nm² at 2.95 Å", "structure": {"cell_A": [[6.889, 0.0, 0.0], [0.0, 9.904, 0.0], [0.0, 0.0, 44.8]], "symbols": "Se Nb Nb Se Nb Se Nb Nb Se Se Nb Nb Se Nb Se Nb Nb Se Se Nb Nb Se Nb Se Nb Nb Se Se Nb Nb Se Nb Se Nb Nb Se Se Nb Nb Se Nb Se Nb Nb Se Se Nb Nb Se Nb Se Nb Nb Se Al Al Nb Nb Nb Nb Al Al Al Al C Nb Nb Nb Nb Nb C C Nb Nb Nb Al Al C Al Al Nb Nb Nb Nb Al Al Al Al C Nb Nb Nb Nb Nb C C Nb Nb Nb Al Al C Al Al Nb Nb Nb Nb Al Al Al Al C Nb Nb Nb Nb Nb C C Nb Nb Nb Al Al C", "substrate_atoms": 54, "positions_from_the_learned_potential_A": [[3.45, 0.7, 6.8], [1.72, 9.03, 8.19], [1.73, 1.6, 8.68], [0.0, 7.3, 9.43], [0.01, 9.89, 10.22], [3.45, 2.72, 10.48], [1.73, 7.97, 11.39], [1.73, 1.34, 11.99], [1.72, 5.5, 12.2], [0.0, 9.38, 12.93], [0.0, 3.68, 13.03], [0.0, 6.89, 13.74], [1.72, 2.16, 14.42], [1.72, 4.95, 14.99], [1.72, 7.74, 15.57], [0.0, 3.02, 16.24], [6.89, 6.15, 16.87], [3.43, 0.62, 17.12], [1.73, 4.37, 17.82], [1.83, 8.68, 17.97], [1.78, 1.92, 18.79], [6.87, 7.23, 19.18], [6.88, 9.9, 19.84], [3.44, 2.56, 20.85], [1.61, 7.97, 21.04], [1.49, 0.88, 21.97], [0.2, 6.06, 22.08], [0.01, 0.7, 6.8], [5.17, 9.03, 8.19], [5.17, 1.6, 8.68], [3.45, 7.3, 9.43], [3.45, 9.89, 10.22], [0.0, 2.72, 10.48], [5.17, 7.97, 11.39], [5.17, 1.34, 11.99], [5.17, 5.5, 12.2], [3.45, 9.38, 12.93], [3.45, 3.68, 13.03], [3.44, 6.89, 13.74], [5.17, 2.16, 14.42], [5.17, 4.95, 14.99], [5.17, 7.74, 15.57], [3.44, 3.02, 16.24], [3.45, 6.21, 16.95], [0.0, 0.57, 17.14], [5.16, 4.36, 17.81], [5.05, 8.69, 17.95], [5.11, 1.9, 18.76], [3.48, 7.08, 19.46], [3.45, 9.87, 19.94], [6.85, 2.65, 20.66], [5.33, 7.97, 21.18], [5.39, 0.75, 22.06], [3.29, 9.06, 22.9], [4.02, 6.5, 38.0], [3.31, 3.99, 38.0], [4.85, 9.44, 37.79], [2.46, 1.05, 37.79], [1.35, 6.16, 36.98], [5.97, 4.32, 36.99], [0.62, 8.97, 37.0], [6.7, 1.52, 37.0], [5.76, 7.16, 36.24], [1.55, 3.33, 36.24], [3.66, 0.29, 36.28], [3.09, 8.1, 35.86], [4.23, 2.39, 35.86], [3.65, 5.24, 35.39], [5.35, 9.76, 34.97], [1.96, 0.73, 34.97], [1.92, 6.48, 34.96], [5.39, 4.01, 34.96], [0.22, 5.24, 34.48], [6.55, 2.37, 34.09], [0.76, 8.13, 34.09], [2.3, 3.31, 33.72], [5.01, 7.18, 33.72], [0.21, 0.29, 33.7], [4.04, 1.53, 32.99], [3.28, 8.96, 32.99], [4.83, 4.39, 32.85], [2.48, 6.1, 32.85], [1.39, 1.14, 32.03], [5.93, 9.35, 32.03], [0.59, 4.01, 31.88], [6.73, 6.48, 31.88], [5.75, 2.22, 31.16], [1.57, 8.27, 31.16], [3.66, 5.25, 31.19], [3.11, 3.17, 30.79], [4.21, 7.32, 30.78], [3.66, 0.29, 30.37], [5.38, 4.8, 29.91], [1.94, 5.69, 29.9], [1.94, 1.55, 29.9], [5.38, 8.94, 29.91], [0.21, 0.29, 29.44], [6.56, 7.32, 29.03], [0.76, 3.17, 29.03], [2.31, 8.28, 28.66], [5.01, 2.22, 28.66], [0.2, 5.24, 28.64], [4.05, 6.49, 27.93], [3.3, 4.02, 27.95], [4.83, 9.36, 27.77], [2.5, 1.12, 27.79], [1.41, 6.08, 27.04], [5.93, 4.41, 26.96], [0.59, 8.95, 26.81], [6.73, 1.52, 26.83], [5.75, 7.15, 26.08], [1.57, 3.32, 26.15], [3.67, 0.32, 26.04], [3.08, 8.14, 25.77], [4.23, 2.38, 25.75], [3.61, 5.23, 25.3], [5.43, 9.75, 24.82], [1.85, 0.74, 24.87], [1.86, 6.66, 24.9], [5.32, 4.05, 24.77], [0.37, 5.23, 24.49], [6.58, 2.49, 24.18], [0.71, 8.14, 23.79], [2.35, 3.24, 23.68], [4.96, 6.96, 23.66], [0.12, 0.42, 23.49]], "relaxed_positions_A": [[3.45, 0.7, 6.8], [1.72, 9.03, 8.19], [1.73, 1.6, 8.68], [0.0, 7.3, 9.43], [0.01, 9.89, 10.22], [3.45, 2.72, 10.48], [1.73, 7.97, 11.39], [1.73, 1.34, 11.99], [1.72, 5.5, 12.2], [0.0, 9.38, 12.93], [0.0, 3.68, 13.03], [0.0, 6.89, 13.74], [1.72, 2.16, 14.42], [1.72, 4.95, 14.99], [1.72, 7.74, 15.57], [0.0, 3.02, 16.24], [6.87, 6.12, 16.86], [3.43, 0.62, 17.13], [1.73, 4.33, 17.85], [1.81, 8.69, 17.99], [1.81, 1.9, 18.84], [6.88, 7.15, 19.21], [6.88, 9.85, 19.88], [3.47, 2.48, 20.94], [1.62, 7.97, 21.06], [1.51, 0.81, 22.0], [0.15, 6.08, 22.13], [0.01, 0.7, 6.8], [5.17, 9.03, 8.19], [5.17, 1.6, 8.68], [3.45, 7.3, 9.43], [3.45, 9.89, 10.22], [0.0, 2.72, 10.48], [5.17, 7.97, 11.39], [5.17, 1.34, 11.99], [5.17, 5.5, 12.2], [3.45, 9.38, 12.93], [3.45, 3.68, 13.03], [3.44, 6.89, 13.74], [5.17, 2.16, 14.42], [5.17, 4.95, 14.99], [5.17, 7.74, 15.57], [3.44, 3.02, 16.24], [3.45, 6.18, 16.92], [0.0, 0.6, 17.19], [5.15, 4.32, 17.86], [5.08, 8.69, 17.97], [5.07, 1.89, 18.81], [3.47, 7.05, 19.42], [3.44, 9.82, 19.96], [6.84, 2.6, 20.73], [5.27, 7.92, 21.17], [5.44, 0.61, 22.1], [3.34, 8.98, 22.98], [4.03, 6.5, 38.07], [3.32, 4.0, 38.07], [4.86, 9.44, 37.87], [2.47, 1.05, 37.87], [1.36, 6.16, 37.06], [5.98, 4.33, 37.06], [0.63, 8.97, 37.08], [6.71, 1.52, 37.07], [5.78, 7.16, 36.32], [1.56, 3.34, 36.32], [3.67, 0.3, 36.36], [3.1, 8.1, 35.94], [4.24, 2.4, 35.94], [3.67, 5.25, 35.47], [5.36, 9.77, 35.04], [1.97, 0.73, 35.04], [1.94, 6.49, 35.03], [5.4, 4.01, 35.04], [0.23, 5.25, 34.56], [6.57, 2.37, 34.16], [0.77, 8.13, 34.16], [2.32, 3.32, 33.79], [5.03, 7.19, 33.79], [0.22, 0.3, 33.77], [4.05, 1.53, 33.07], [3.29, 8.97, 33.07], [4.84, 4.4, 32.93], [2.5, 6.1, 32.92], [1.4, 1.14, 32.1], [5.95, 9.35, 32.1], [0.6, 4.02, 31.96], [6.74, 6.49, 31.96], [5.76, 2.22, 31.24], [1.58, 8.28, 31.24], [3.67, 5.25, 31.27], [3.12, 3.17, 30.86], [4.22, 7.33, 30.86], [3.67, 0.3, 30.44], [5.39, 4.81, 29.98], [1.95, 5.69, 29.98], [1.95, 1.55, 29.98], [5.39, 8.95, 29.98], [0.23, 0.3, 29.52], [6.57, 7.33, 29.1], [0.77, 3.17, 29.1], [2.32, 8.28, 28.72], [5.02, 2.23, 28.72], [0.21, 5.25, 28.69], [4.06, 6.49, 27.99], [3.3, 4.02, 28.01], [4.84, 9.37, 27.85], [2.5, 1.13, 27.86], [1.42, 6.09, 27.09], [5.95, 4.41, 27.03], [0.6, 8.97, 26.87], [6.73, 1.54, 26.89], [5.77, 7.16, 26.15], [1.58, 3.31, 26.19], [3.67, 0.32, 26.14], [3.08, 8.14, 25.81], [4.22, 2.38, 25.78], [3.63, 5.23, 25.36], [5.43, 9.75, 24.92], [1.89, 0.77, 24.93], [1.92, 6.62, 24.94], [5.35, 4.04, 24.84], [0.37, 5.24, 24.55], [6.57, 2.48, 24.18], [0.73, 8.16, 23.87], [2.35, 3.23, 23.7], [5.01, 6.96, 23.72], [0.14, 0.39, 23.56]], "largest_force_eV_per_A": 0.058}, "notes_on_the_results": {"warnings": ["The joined cell has rearranged, moving an atom of Se in Nb₅Se₄ by 3.3 Å, and another search could end elsewhere.", "The crystals have begun to react or mix, and the values include that. These atoms have lost at least half of their shortest bonds to their own crystal, and are bonded to the other: 1 Se of Nb₅Se₄ (from Nb to Nb)."]}, "run_times": ["structure search with the learned potential PET-MAD and D3 (126 atoms): 277 s on 16 vCPUs (Intel Xeon).", "r²SCAN+rVV10 relaxation of a slab in our DFT code, 7 runs (54 to 126 atoms): 61 to 459 s each on 16 vCPUs (AMD EPYC).", "r²SCAN+rVV10 single point of a slab in our DFT code, 7 runs (54 to 126 atoms): 66 to 312 s each on 16 vCPUs (AMD EPYC)."]}